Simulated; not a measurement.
{"material": "amorphous Ga₀.₇Zr₀.₃O₁.₆₅ on GaN", "family": "amorphous insulators on GaN and silicon carbide", "design": {"channel": "GaN", "host": "Ga", "guest": "Zr", "share": 0.3, "nitrogen": 0}, "what": "one periodic stack of amorphous Ga₀.₇Zr₀.₃O₁.₆₅ and GaN(0001), with two interfaces", "formula": "Ga152Zr14H18N120O85", "method": "Quenched from the melt with the learned potential PET-MAD, and partly relaxed in r²SCAN with the channel's inner planes held. The barriers use this stack's line-up, HSE06 edges for the channel, and dielectric-dependent PBE0 edges for the vibrating glass. The channel is two mirrored halves, whose backs are capped with hydrogen and face each other across a gap.", "check_against_measurements": {"summary": "Barriers for holes were compared with 18 photoemission values from three groups, mostly of simple oxides on GaN. A change of insulator within one group's values was 0.63 eV off, against 1.03 eV for predicting no change, but among the metal oxides alone it was hardly better than predicting no change. Barriers for electrons failed the same check (1.6 eV off, no better than no change), and oxynitrides, the interface's own dipole and the other properties are unchecked.", "properties": {"barrier for holes": {"bar": "missed, with an error in a change of 0.63 eV, where 0.5 was allowed and predicting no change gives 1.03", "least_change_taken_as_resolved": "0.65 eV"}}, "failed": {"barrier for electrons": "an error in a change of 1.63 eV, against a bar of 0.50 and 1.60 for predicting no change"}}, "known_limit": "Against 12 measured cases on GaN and SiC, ten of this method's conduction edges were within about 0.8 eV, as often high as low. MgO's was about 3 eV too low, and that of an oxide of Al and Ti 1.5 eV too high. So a change in the barrier for electrons between insulators was no better than predicting none.", "caveats": ["By our own rule, a cell is partly crystallised if its cations' strongest Bragg peak is over half a perfect crystal's. Glassy ones have 0.15 to 0.4 of it, and some lie between.", "The hybrid's gaps of these glasses can miss those of real films by about 2 eV either way. Silica's is 9.9 eV against a measured 8.9 (Afanas'ev and Stesmans, 2000), and MgO's barriers on GaN are 2.3 eV for holes and 0.1 for electrons, against a measured 1.2 and 2.8 (Supardan and colleagues, 2019)."], "against_photoemission": "This very pair wasn't compared. In the check's Ga₂O₃ on GaN, the insulator's conduction edge over the channel's valence edge is 0.38 eV below one group's measured value, and the barrier for holes is within 0.1 eV of one group's measured value. This design may miss by another amount.", "quench_ps": 14.1, "partly_crystallised": false, "strongest_bragg_peak_of_the_cations": 0.213, "barriers_ev": {"electrons": 0.714, "holes": 1.433}, "r2scan_gap_at_one_k_point_ev": 2.387, "largest_force_left_ev_angstrom": 0.029, "structure_from_learned_potential": {"lattice_angstrom": [[9.567, 5.524, 0.0], [-9.567, 5.524, 0.0], [0.0, 0.0, 46.365]], "sites_fractional": [["Ga", 0.9986, 0.498, 0.6043], ["Ga", 0.1665, 0.8291, 0.6027], ["Ga", 0.9998, 0.9956, 0.6055], ["Ga", 0.1673, 0.3309, 0.6059], ["Ga", 0.3308, 0.6624, 0.6042], ["Ga", 0.331, 0.1642, 0.6047], ["Ga", 0.4964, 0.4948, 0.6059], ["Ga", 0.6651, 0.829, 0.605], ["Ga", 0.5028, 0.9992, 0.6056], ["Ga", 0.669, 0.333, 0.6046], ["Ga", 0.8348, 0.6679, 0.6063], ["Ga", 0.838, 0.1683, 0.6048], ["N", 0.1658, 0.6622, 0.5898], ["N", 0.3349, 0.9992, 0.5917], ["N", 0.1645, 0.1641, 0.5913], ["N", 0.3328, 0.4957, 0.5913], ["N", 0.4988, 0.8293, 0.5913], ["N", 0.4996, 0.3307, 0.5915], ["N", 0.6648, 0.6618, 0.5923], ["N", 0.833, 0.9971, 0.5918], ["N", 0.6706, 0.1677, 0.5911], ["N", 0.8334, 0.5021, 0.5913], ["N", 0.9986, 0.8305, 0.5906], ["N", 0.0032, 0.3328, 0.5912], ["Ga", 0.1666, 0.6657, 0.5485], ["Ga", 0.3341, 0.0003, 0.5493], ["Ga", 0.1662, 0.1664, 0.5493], ["Ga", 0.3332, 0.4991, 0.5493], ["Ga", 0.4998, 0.8328, 0.5493], ["Ga", 0.5001, 0.3333, 0.5494], ["Ga", 0.6666, 0.6658, 0.5497], ["Ga", 0.8334, 0.9996, 0.5495], ["Ga", 0.6673, 0.1669, 0.5493], ["Ga", 0.8334, 0.5008, 0.5493], ["Ga", 0.9991, 0.8328, 0.549], ["Ga", 0.0007, 0.3332, 0.5492], ["N", 0.0, 0.5, 0.5353], ["N", 0.1667, 0.8333, 0.5353], ["N", 0.0, 0.0, 0.5353], ["N", 0.1667, 0.3333, 0.5353], ["N", 0.3333, 0.6667, 0.5353], ["N", 0.3333, 0.1667, 0.5353], ["N", 0.5, 0.5, 0.5353], ["N", 0.6667, 0.8333, 0.5353], ["N", 0.5, 0.0, 0.5353], ["N", 0.6667, 0.3333, 0.5353], ["N", 0.8333, 0.6667, 0.5353], ["N", 0.8333, 0.1667, 0.5353], ["Ga", 0.0, 0.5, 0.4931], ["Ga", 0.1667, 0.8333, 0.4931], ["Ga", 0.0, 0.0, 0.4931], ["Ga", 0.1667, 0.3333, 0.4931], ["Ga", 0.3333, 0.6667, 0.4931], ["Ga", 0.3333, 0.1667, 0.4931], ["Ga", 0.5, 0.5, 0.4931], ["Ga", 0.6667, 0.8333, 0.4931], ["Ga", 0.5, 0.0, 0.4931], ["Ga", 0.6667, 0.3333, 0.4931], ["Ga", 0.8333, 0.6667, 0.4931], ["Ga", 0.8333, 0.1667, 0.4931], ["N", 0.1667, 0.6667, 0.4793], ["N", 0.3333, 1.0, 0.4793], ["N", 0.1667, 0.1667, 0.4793], ["N", 0.3333, 0.5, 0.4793], ["N", 0.5, 0.8333, 0.4793], ["N", 0.5, 0.3333, 0.4793], ["N", 0.6667, 0.6667, 0.4793], ["N", 0.8333, 1.0, 0.4793], ["N", 0.6667, 0.1667, 0.4793], ["N", 0.8333, 0.5, 0.4793], ["N", 0.0, 0.8333, 0.4793], ["N", 1.0, 0.3333, 0.4793], ["Ga", 0.1667, 0.6667, 0.4371], ["Ga", 0.3333, 1.0, 0.4371], ["Ga", 0.1667, 0.1667, 0.4371], ["Ga", 0.3333, 0.5, 0.4371], ["Ga", 0.5, 0.8333, 0.4371], ["Ga", 0.5, 0.3333, 0.4371], ["Ga", 0.6667, 0.6667, 0.4371], ["Ga", 0.8333, 1.0, 0.4371], ["Ga", 0.6667, 0.1667, 0.4371], ["Ga", 0.8333, 0.5, 0.4371], ["Ga", 0.0, 0.8333, 0.4371], ["Ga", 1.0, 0.3333, 0.4371], ["N", 0.0, 0.5, 0.4233], ["N", 0.1667, 0.8333, 0.4233], ["N", 0.0, 0.0, 0.4233], ["N", 0.1667, 0.3333, 0.4233], ["N", 0.3333, 0.6667, 0.4233], ["N", 0.3333, 0.1667, 0.4233], ["N", 0.5, 0.5, 0.4233], ["N", 0.6667, 0.8333, 0.4233], ["N", 0.5, 0.0, 0.4233], ["N", 0.6667, 0.3333, 0.4233], ["N", 0.8333, 0.6667, 0.4233], ["N", 0.8333, 0.1667, 0.4233], ["Ga", 0.0, 0.5, 0.3811], ["Ga", 0.1667, 0.8333, 0.3811], ["Ga", 0.0, 0.0, 0.3811], ["Ga", 0.1667, 0.3333, 0.3811], ["Ga", 0.3333, 0.6667, 0.3811], ["Ga", 0.3333, 0.1667, 0.3811], ["Ga", 0.5, 0.5, 0.3811], ["Ga", 0.6667, 0.8333, 0.3811], ["Ga", 0.5, 0.0, 0.3811], ["Ga", 0.6667, 0.3333, 0.3811], ["Ga", 0.8333, 0.6667, 0.3811], ["Ga", 0.8333, 0.1667, 0.3811], ["N", 0.1667, 0.6667, 0.3673], ["N", 0.3333, 1.0, 0.3673], ["N", 0.1667, 0.1667, 0.3673], ["N", 0.3333, 0.5, 0.3673], ["N", 0.5, 0.8333, 0.3673], ["N", 0.5, 0.3333, 0.3673], ["N", 0.6667, 0.6667, 0.3673], ["N", 0.8333, 1.0, 0.3673], ["N", 0.6667, 0.1667, 0.3673], ["N", 0.8333, 0.5, 0.3673], ["N", 0.0, 0.8333, 0.3673], ["N", 1.0, 0.3333, 0.3673], ["H", 0.3333, 1.0, 0.3453], ["H", 0.1667, 0.1667, 0.3453], ["H", 0.3333, 0.5, 0.3453], ["H", 0.5, 0.8333, 0.3453], ["H", 0.6667, 0.6667, 0.3453], ["H", 0.6667, 0.1667, 0.3453], ["H", 0.8333, 0.5, 0.3453], ["H", 0.0, 0.8333, 0.3453], ["H", 1.0, 0.3333, 0.3453], ["Ga", 0.9951, 0.4935, 0.9978], ["Ga", 0.1698, 0.8328, 1.0], ["Ga", 0.0026, 0.0004, 0.9996], ["Ga", 0.1727, 0.3428, 0.0006], ["Ga", 0.3357, 0.6755, 0.0003], ["Ga", 0.336, 0.1639, 0.9999], ["Ga", 0.5, 0.5018, 0.0011], ["Ga", 0.6665, 0.836, 0.9985], ["Ga", 0.5076, 0.006, 0.0008], ["Ga", 0.6653, 0.3376, 0.0005], ["Ga", 0.8347, 0.6714, 0.0006], ["Ga", 0.8371, 0.1626, 0.0007], ["N", 0.1612, 0.661, 0.0131], ["N", 0.3371, 0.9995, 0.0146], ["N", 0.1692, 0.1705, 0.0123], ["N", 0.3371, 0.5068, 0.0145], ["N", 0.505, 0.8393, 0.0144], ["N", 0.4977, 0.3336, 0.0142], ["N", 0.6661, 0.6694, 0.0138], ["N", 0.8356, 0.9957, 0.0145], ["N", 0.674, 0.1744, 0.0136], ["N", 0.835, 0.5037, 0.0132], ["N", 0.004, 0.8351, 0.0136], ["N", 0.0015, 0.3327, 0.0139], ["Ga", 0.1655, 0.6653, 0.0554], ["Ga", 0.3339, 0.9997, 0.0561], ["Ga", 0.1669, 0.1671, 0.0553], ["Ga", 0.334, 0.5011, 0.0562], ["Ga", 0.5012, 0.8341, 0.056], ["Ga", 0.4996, 0.3332, 0.0561], ["Ga", 0.6666, 0.6676, 0.0558], ["Ga", 0.8334, 0.9988, 0.056], ["Ga", 0.6678, 0.1677, 0.0559], ["Ga", 0.8343, 0.5007, 0.0556], ["Ga", 0.0008, 0.8337, 0.0558], ["Ga", 0.0002, 0.3336, 0.0558], ["N", 0.0, 0.5, 0.0698], ["N", 0.1667, 0.8333, 0.0698], ["N", 0.0, 0.0, 0.0698], ["N", 0.1667, 0.3333, 0.0698], ["N", 0.3333, 0.6667, 0.0698], ["N", 0.3333, 0.1667, 0.0698], ["N", 0.5, 0.5, 0.0698], ["N", 0.6667, 0.8333, 0.0698], ["N", 0.5, 0.0, 0.0698], ["N", 0.6667, 0.3333, 0.0698], ["N", 0.8333, 0.6667, 0.0698], ["N", 0.8333, 0.1667, 0.0698], ["Ga", 0.0, 0.5, 0.112], ["Ga", 0.1667, 0.8333, 0.112], ["Ga", 0.0, 0.0, 0.112], ["Ga", 0.1667, 0.3333, 0.112], ["Ga", 0.3333, 0.6667, 0.112], ["Ga", 0.3333, 0.1667, 0.112], ["Ga", 0.5, 0.5, 0.112], ["Ga", 0.6667, 0.8333, 0.112], ["Ga", 0.5, 0.0, 0.112], ["Ga", 0.6667, 0.3333, 0.112], ["Ga", 0.8333, 0.6667, 0.112], ["Ga", 0.8333, 0.1667, 0.112], ["N", 0.1667, 0.6667, 0.1258], ["N", 0.3333, 1.0, 0.1258], ["N", 0.1667, 0.1667, 0.1258], ["N", 0.3333, 0.5, 0.1258], ["N", 0.5, 0.8333, 0.1258], ["N", 0.5, 0.3333, 0.1258], ["N", 0.6667, 0.6667, 0.1258], ["N", 0.8333, 1.0, 0.1258], ["N", 0.6667, 0.1667, 0.1258], ["N", 0.8333, 0.5, 0.1258], ["N", 0.0, 0.8333, 0.1258], ["N", 1.0, 0.3333, 0.1258], ["Ga", 0.1667, 0.6667, 0.168], ["Ga", 0.3333, 1.0, 0.168], ["Ga", 0.1667, 0.1667, 0.168], ["Ga", 0.3333, 0.5, 0.168], ["Ga", 0.5, 0.8333, 0.168], ["Ga", 0.5, 0.3333, 0.168], ["Ga", 0.6667, 0.6667, 0.168], ["Ga", 0.8333, 1.0, 0.168], ["Ga", 0.6667, 0.1667, 0.168], ["Ga", 0.8333, 0.5, 0.168], ["Ga", 0.0, 0.8333, 0.168], ["Ga", 1.0, 0.3333, 0.168], ["N", 0.0, 0.5, 0.1819], ["N", 0.1667, 0.8333, 0.1819], ["N", 0.0, 0.0, 0.1819], ["N", 0.1667, 0.3333, 0.1819], ["N", 0.3333, 0.6667, 0.1819], ["N", 0.3333, 0.1667, 0.1819], ["N", 0.5, 0.5, 0.1819], ["N", 0.6667, 0.8333, 0.1819], ["N", 0.5, 0.0, 0.1819], ["N", 0.6667, 0.3333, 0.1819], ["N", 0.8333, 0.6667, 0.1819], ["N", 0.8333, 0.1667, 0.1819], ["Ga", 0.0, 0.5, 0.2241], ["Ga", 0.1667, 0.8333, 0.2241], ["Ga", 0.0, 0.0, 0.2241], ["Ga", 0.1667, 0.3333, 0.2241], ["Ga", 0.3333, 0.6667, 0.2241], ["Ga", 0.3333, 0.1667, 0.2241], ["Ga", 0.5, 0.5, 0.2241], ["Ga", 0.6667, 0.8333, 0.2241], ["Ga", 0.5, 0.0, 0.2241], ["Ga", 0.6667, 0.3333, 0.2241], ["Ga", 0.8333, 0.6667, 0.2241], ["Ga", 0.8333, 0.1667, 0.2241], ["N", 0.1667, 0.6667, 0.2379], ["N", 0.3333, 1.0, 0.2379], ["N", 0.1667, 0.1667, 0.2379], ["N", 0.3333, 0.5, 0.2379], ["N", 0.5, 0.8333, 0.2379], ["N", 0.5, 0.3333, 0.2379], ["N", 0.6667, 0.6667, 0.2379], ["N", 0.8333, 1.0, 0.2379], ["N", 0.6667, 0.1667, 0.2379], ["N", 0.8333, 0.5, 0.2379], ["N", 0.0, 0.8333, 0.2379], ["N", 1.0, 0.3333, 0.2379], ["H", 0.3333, 1.0, 0.2599], ["H", 0.1667, 0.1667, 0.2599], ["H", 0.3333, 0.5, 0.2599], ["H", 0.5, 0.8333, 0.2599], ["H", 0.6667, 0.6667, 0.2599], ["H", 0.6667, 0.1667, 0.2599], ["H", 0.8333, 0.5, 0.2599], ["H", 0.0, 0.8333, 0.2599], ["H", 1.0, 0.3333, 0.2599], ["O", 0.2568, 0.7666, 0.6959], ["O", 0.3418, 0.9583, 0.7424], ["O", 0.8332, 0.3284, 0.6906], ["O", 0.1811, 0.0118, 0.8566], ["Ga", 0.2207, 0.3533, 0.8959], ["O", 0.491, 0.1424, 0.6949], ["O", 0.2381, 0.7997, 0.9004], ["O", 0.4205, 0.2937, 0.8259], ["O", 0.7327, 0.7889, 0.7057], ["O", 0.0177, 0.7424, 0.8558], ["O", 0.6837, 0.8611, 0.9583], ["Zr", 0.6508, 0.6632, 0.6739], ["Ga", 0.7981, 0.318, 0.7734], ["O", 0.5735, 0.7723, 0.8684], ["Ga", 0.7198, 0.9273, 0.7244], ["O", 0.0249, 0.982, 0.6445], ["Ga", 0.5728, 0.0807, 0.8324], ["Zr", 0.0988, 0.5867, 0.7232], ["O", 0.1803, 0.7497, 0.8041], ["Ga", 0.6601, 0.5292, 0.9428], ["O", 0.6721, 0.2492, 0.8066], ["Ga", 0.9844, 0.2955, 0.6718], ["O", 0.6832, 0.0265, 0.6962], ["O", 0.2441, 0.6303, 0.8468], ["Ga", 0.36, 0.7956, 0.8154], ["O", 0.1071, 0.0015, 0.74], ["O", 0.805, 0.822, 0.8464], ["O", 0.6335, 0.5385, 0.8027], ["O", 0.95, 0.4317, 0.9588], ["O", 0.4819, 0.5316, 0.7437], ["O", 0.3353, 0.3077, 0.6953], ["O", 0.6529, 0.368, 0.9612], ["O", 0.6636, 0.4886, 0.6877], ["O", 0.1185, 0.1979, 0.9203], ["O", 0.4092, 0.2908, 0.7638], ["O", 0.6403, 0.5397, 0.8601], ["O", 0.291, 0.6253, 0.6429], ["Ga", 0.7817, 0.362, 0.9368], ["Zr", 0.3508, 0.2052, 0.8653], ["Zr", 0.9977, 0.2918, 0.9358], ["O", 0.5077, 0.9159, 0.9124], ["Ga", 0.0245, 0.8226, 0.6639], ["O", 0.7383, 0.0773, 0.8453], ["O", 0.9561, 0.7989, 0.7913], ["Ga", 0.6779, 0.0213, 0.9366], ["O", 0.2086, 0.2851, 0.8591], ["O", 0.9773, 0.4184, 0.7505], ["O", 0.1524, 0.279, 0.7447], ["O", 0.0303, 0.1599, 0.6904], ["Ga", 0.9115, 0.2021, 0.8275], ["Zr", 0.3516, 0.9449, 0.9364], ["O", 0.1878, 0.3907, 0.9611], ["O", 0.3334, 0.1327, 0.9609], ["O", 0.6717, 0.6534, 0.9113], ["O", 0.852, 0.1306, 0.9624], ["Zr", 0.6574, 0.3911, 0.8312], ["Ga", 0.747, 0.937, 0.868], ["Ga", 0.8299, 0.4801, 0.6689], ["Ga", 0.1847, 0.1, 0.939], ["Ga", 0.1354, 0.8791, 0.8865], ["Ga", 0.1597, 0.1358, 0.6673], ["Ga", 0.6741, 0.1834, 0.7073], ["O", 0.8092, 0.6833, 0.9612], ["O", 0.451, 0.6187, 0.6916], ["O", 0.1965, 0.8359, 0.9611], ["Ga", 0.314, 0.9555, 0.7015], ["O", 0.3299, 0.1853, 0.6446], ["O", 0.0322, 0.3899, 0.8369], ["O", 0.8487, 0.1587, 0.645], ["O", 0.6692, 0.8303, 0.6456], ["Ga", 0.8959, 0.6253, 0.7735], ["O", 0.529, 0.0037, 0.6438], ["O", 0.7424, 0.4706, 0.756], ["O", 0.9029, 0.2369, 0.789], ["O", 0.0825, 0.3991, 0.9009], ["O", 0.4162, 0.5318, 0.8487], ["Ga", 0.5789, 0.4655, 0.7658], ["Ga", 0.0265, 0.1023, 0.7285], ["Ga", 0.4347, 0.6655, 0.7301], ["O", 0.6611, 0.1682, 0.7473], ["O", 0.9604, 0.8202, 0.9041], ["Ga", 0.3069, 0.4923, 0.6664], ["O", 0.7962, 0.9743, 0.9063], ["Zr", 0.0406, 0.5873, 0.8336], ["O", 0.4323, 0.908, 0.8498], ["O", 0.9795, 0.083, 0.8287], ["O", 0.4848, 0.734, 0.8061], ["O", 0.897, 0.5037, 0.8007], ["Ga", 0.2926, 0.2485, 0.7967], ["O", 0.1454, 0.7908, 0.6413], ["O", 0.8381, 0.4824, 0.8554], ["O", 0.2173, 0.3707, 0.7989], ["O", 0.1333, 0.4727, 0.6875], ["O", 0.5338, 0.0288, 0.9611], ["O", 0.0135, 0.9822, 0.9588], ["Zr", 0.0134, 0.9304, 0.8276], ["O", 0.1652, 0.32, 0.6469], ["Zr", 0.3898, 0.7692, 0.8825], ["O", 0.4938, 0.507, 0.9601], ["Ga", 0.3566, 0.548, 0.9469], ["O", 0.5445, 0.851, 0.7423], ["Ga", 0.6786, 0.9983, 0.6574], ["O", 0.9869, 0.6387, 0.6864], ["O", 0.5426, 0.2077, 0.8571], ["Ga", 0.5114, 0.992, 0.759], ["Zr", 0.4968, 0.3067, 0.6712], ["O", 0.8629, 0.0447, 0.7456], ["O", 0.7772, 0.213, 0.9199], ["O", 0.2591, 0.5966, 0.7434], ["O", 0.266, 0.044, 0.9092], ["Ga", 0.0758, 0.3462, 0.7714], ["Ga", 0.2257, 0.4408, 0.8376], ["O", 0.0451, 0.7073, 0.7479], ["Zr", 0.8275, 0.6311, 0.8812], ["O", 0.6692, 0.3534, 0.6442], ["Ga", 0.5095, 0.5504, 0.8867], ["O", 0.4785, 0.4915, 0.6468], ["O", 0.3655, 0.5679, 0.9063], ["Zr", 0.5898, 0.6723, 0.8286], ["O", 0.7765, 0.4957, 0.9144], ["O", 0.4742, 0.9784, 0.7974], ["O", 0.8362, 0.686, 0.6474], ["O", 0.9815, 0.483, 0.6439], ["O", 0.4065, 0.3561, 0.8972], ["O", 0.185, 0.055, 0.7981], ["Ga", 0.3354, 0.3502, 0.7334], ["O", 0.3605, 0.6989, 0.9615], ["Ga", 0.1524, 0.6479, 0.6625], ["Zr", 0.1595, 0.9083, 0.7671], ["Zr", 0.8365, 0.8513, 0.9344], ["O", 0.1702, 0.9765, 0.6858]]}, "structure_after_r2scan": {"lattice_angstrom": [[9.567, 5.524, 0.0], [-9.567, 5.524, 0.0], [0.0, 0.0, 46.365]], "sites_fractional": [["Ga", 0.9987, 0.4979, 0.6045], ["Ga", 0.1665, 0.8288, 0.6027], ["Ga", 0.9993, 0.9952, 0.605], ["Ga", 0.1668, 0.3318, 0.6056], ["Ga", 0.3309, 0.6623, 0.6045], ["Ga", 0.3309, 0.1655, 0.6049], ["Ga", 0.4969, 0.4965, 0.6061], ["Ga", 0.6653, 0.8305, 0.6052], ["Ga", 0.5021, 0.9994, 0.6059], ["Ga", 0.6683, 0.3335, 0.6049], ["Ga", 0.8348, 0.6679, 0.6064], ["Ga", 0.8375, 0.1687, 0.6047], ["N", 0.1659, 0.662, 0.59], ["N", 0.3346, 0.0, 0.592], ["N", 0.1643, 0.1647, 0.5914], ["N", 0.3331, 0.4962, 0.5912], ["N", 0.4986, 0.8297, 0.5915], ["N", 0.4994, 0.3319, 0.5917], ["N", 0.6656, 0.6634, 0.5925], ["N", 0.833, 0.9978, 0.5917], ["N", 0.6699, 0.1682, 0.5913], ["N", 0.8336, 0.502, 0.5915], ["N", 0.9988, 0.8301, 0.5906], ["N", 0.0024, 0.3332, 0.5911], ["Ga", 0.1666, 0.6656, 0.5486], ["Ga", 0.3342, 0.0005, 0.5494], ["Ga", 0.1662, 0.1666, 0.5493], ["Ga", 0.3333, 0.4993, 0.5493], ["Ga", 0.4997, 0.8329, 0.5494], ["Ga", 0.5001, 0.3335, 0.5495], ["Ga", 0.6666, 0.6661, 0.5498], ["Ga", 0.8334, 0.9998, 0.5494], ["Ga", 0.6672, 0.167, 0.5493], ["Ga", 0.8335, 0.5008, 0.5494], ["Ga", 0.9992, 0.8326, 0.5489], ["Ga", 0.0006, 0.3334, 0.5491], ["N", 0.0, 0.5, 0.5353], ["N", 0.1667, 0.8333, 0.5353], ["N", 0.0, 0.0, 0.5353], ["N", 0.1667, 0.3333, 0.5353], ["N", 0.3333, 0.6667, 0.5353], ["N", 0.3333, 0.1667, 0.5353], ["N", 0.5, 0.5, 0.5353], ["N", 0.6667, 0.8333, 0.5353], ["N", 0.5, 0.0, 0.5353], ["N", 0.6667, 0.3333, 0.5353], ["N", 0.8333, 0.6667, 0.5353], ["N", 0.8333, 0.1667, 0.5353], ["Ga", 0.0, 0.5, 0.4931], ["Ga", 0.1667, 0.8333, 0.4931], ["Ga", 0.0, 0.0, 0.4931], ["Ga", 0.1667, 0.3333, 0.4931], ["Ga", 0.3333, 0.6667, 0.4931], ["Ga", 0.3333, 0.1667, 0.4931], ["Ga", 0.5, 0.5, 0.4931], ["Ga", 0.6667, 0.8333, 0.4931], ["Ga", 0.5, 0.0, 0.4931], ["Ga", 0.6667, 0.3333, 0.4931], ["Ga", 0.8333, 0.6667, 0.4931], ["Ga", 0.8333, 0.1667, 0.4931], ["N", 0.1667, 0.6667, 0.4793], ["N", 0.3333, 1.0, 0.4793], ["N", 0.1667, 0.1667, 0.4793], ["N", 0.3333, 0.5, 0.4793], ["N", 0.5, 0.8333, 0.4793], ["N", 0.5, 0.3333, 0.4793], ["N", 0.6667, 0.6667, 0.4793], ["N", 0.8333, 1.0, 0.4793], ["N", 0.6667, 0.1667, 0.4793], ["N", 0.8333, 0.5, 0.4793], ["N", 0.0, 0.8333, 0.4793], ["N", 1.0, 0.3333, 0.4793], ["Ga", 0.1667, 0.6667, 0.4371], ["Ga", 0.3333, 1.0, 0.4371], ["Ga", 0.1667, 0.1667, 0.4371], ["Ga", 0.3333, 0.5, 0.4371], ["Ga", 0.5, 0.8333, 0.4371], ["Ga", 0.5, 0.3333, 0.4371], ["Ga", 0.6667, 0.6667, 0.4371], ["Ga", 0.8333, 1.0, 0.4371], ["Ga", 0.6667, 0.1667, 0.4371], ["Ga", 0.8333, 0.5, 0.4371], ["Ga", 0.0, 0.8333, 0.4371], ["Ga", 1.0, 0.3333, 0.4371], ["N", 0.0, 0.5, 0.4233], ["N", 0.1667, 0.8333, 0.4233], ["N", 0.0, 0.0, 0.4233], ["N", 0.1667, 0.3333, 0.4233], ["N", 0.3333, 0.6667, 0.4233], ["N", 0.3333, 0.1667, 0.4233], ["N", 0.5, 0.5, 0.4233], ["N", 0.6667, 0.8333, 0.4233], ["N", 0.5, 0.0, 0.4233], ["N", 0.6667, 0.3333, 0.4233], ["N", 0.8333, 0.6667, 0.4233], ["N", 0.8333, 0.1667, 0.4233], ["Ga", 0.0, 0.5, 0.3811], ["Ga", 0.1667, 0.8333, 0.3811], ["Ga", 0.0, 0.0, 0.3811], ["Ga", 0.1667, 0.3333, 0.3811], ["Ga", 0.3333, 0.6667, 0.3811], ["Ga", 0.3333, 0.1667, 0.3811], ["Ga", 0.5, 0.5, 0.3811], ["Ga", 0.6667, 0.8333, 0.3811], ["Ga", 0.5, 0.0, 0.3811], ["Ga", 0.6667, 0.3333, 0.3811], ["Ga", 0.8333, 0.6667, 0.3811], ["Ga", 0.8333, 0.1667, 0.3811], ["N", 0.1667, 0.6667, 0.3673], ["N", 0.3333, 1.0, 0.3673], ["N", 0.1667, 0.1667, 0.3673], ["N", 0.3333, 0.5, 0.3673], ["N", 0.5, 0.8333, 0.3673], ["N", 0.5, 0.3333, 0.3673], ["N", 0.6667, 0.6667, 0.3673], ["N", 0.8333, 1.0, 0.3673], ["N", 0.6667, 0.1667, 0.3673], ["N", 0.8333, 0.5, 0.3673], ["N", 0.0, 0.8333, 0.3673], ["N", 1.0, 0.3333, 0.3673], ["H", 0.3333, 1.0, 0.3453], ["H", 0.1667, 0.1667, 0.3453], ["H", 0.3333, 0.5, 0.3453], ["H", 0.5, 0.8333, 0.3453], ["H", 0.6667, 0.6667, 0.3453], ["H", 0.6667, 0.1667, 0.3453], ["H", 0.8333, 0.5, 0.3453], ["H", 0.0, 0.8333, 0.3453], ["H", 1.0, 0.3333, 0.3453], ["Ga", 0.9931, 0.4936, 0.9979], ["Ga", 0.1679, 0.8327, 0.9999], ["Ga", 0.0002, 0.0002, 0.9996], ["Ga", 0.1705, 0.3424, 0.0008], ["Ga", 0.3339, 0.6752, 0.0004], ["Ga", 0.3338, 0.164, 0.9997], ["Ga", 0.4979, 0.5018, 0.001], ["Ga", 0.6644, 0.836, 0.9987], ["Ga", 0.505, 0.0061, 0.0006], ["Ga", 0.6639, 0.338, 0.0003], ["Ga", 0.8322, 0.6713, 0.0005], ["Ga", 0.8343, 0.1625, 0.001], ["N", 0.1597, 0.6613, 0.0131], ["N", 0.3353, 0.9998, 0.0145], ["N", 0.1673, 0.1701, 0.0123], ["N", 0.3355, 0.5067, 0.0145], ["N", 0.5029, 0.8395, 0.0143], ["N", 0.4962, 0.3336, 0.0139], ["N", 0.6641, 0.6693, 0.0139], ["N", 0.8338, 0.9959, 0.0145], ["N", 0.6715, 0.1743, 0.0136], ["N", 0.8332, 0.504, 0.0132], ["N", 0.002, 0.835, 0.0135], ["N", 0.9995, 0.3328, 0.0139], ["Ga", 0.1652, 0.6654, 0.0554], ["Ga", 0.3338, 0.9998, 0.056], ["Ga", 0.1666, 0.1671, 0.0554], ["Ga", 0.3339, 0.5012, 0.0562], ["Ga", 0.5009, 0.8343, 0.056], ["Ga", 0.4993, 0.3332, 0.056], ["Ga", 0.6663, 0.6677, 0.0558], ["Ga", 0.8332, 0.9988, 0.0561], ["Ga", 0.6673, 0.1677, 0.0559], ["Ga", 0.8341, 0.5008, 0.0555], ["Ga", 0.0005, 0.8336, 0.0557], ["Ga", 0.9999, 0.3337, 0.0558], ["N", 0.0, 0.5, 0.0698], ["N", 0.1667, 0.8333, 0.0698], ["N", 0.0, 0.0, 0.0698], ["N", 0.1667, 0.3333, 0.0698], ["N", 0.3333, 0.6667, 0.0698], ["N", 0.3333, 0.1667, 0.0698], ["N", 0.5, 0.5, 0.0698], ["N", 0.6667, 0.8333, 0.0698], ["N", 0.5, 0.0, 0.0698], ["N", 0.6667, 0.3333, 0.0698], ["N", 0.8333, 0.6667, 0.0698], ["N", 0.8333, 0.1667, 0.0698], ["Ga", 0.0, 0.5, 0.112], ["Ga", 0.1667, 0.8333, 0.112], ["Ga", 0.0, 0.0, 0.112], ["Ga", 0.1667, 0.3333, 0.112], ["Ga", 0.3333, 0.6667, 0.112], ["Ga", 0.3333, 0.1667, 0.112], ["Ga", 0.5, 0.5, 0.112], ["Ga", 0.6667, 0.8333, 0.112], ["Ga", 0.5, 0.0, 0.112], ["Ga", 0.6667, 0.3333, 0.112], ["Ga", 0.8333, 0.6667, 0.112], ["Ga", 0.8333, 0.1667, 0.112], ["N", 0.1667, 0.6667, 0.1258], ["N", 0.3333, 1.0, 0.1258], ["N", 0.1667, 0.1667, 0.1258], ["N", 0.3333, 0.5, 0.1258], ["N", 0.5, 0.8333, 0.1258], ["N", 0.5, 0.3333, 0.1258], ["N", 0.6667, 0.6667, 0.1258], ["N", 0.8333, 1.0, 0.1258], ["N", 0.6667, 0.1667, 0.1258], ["N", 0.8333, 0.5, 0.1258], ["N", 0.0, 0.8333, 0.1258], ["N", 1.0, 0.3333, 0.1258], ["Ga", 0.1667, 0.6667, 0.168], ["Ga", 0.3333, 1.0, 0.168], ["Ga", 0.1667, 0.1667, 0.168], ["Ga", 0.3333, 0.5, 0.168], ["Ga", 0.5, 0.8333, 0.168], ["Ga", 0.5, 0.3333, 0.168], ["Ga", 0.6667, 0.6667, 0.168], ["Ga", 0.8333, 1.0, 0.168], ["Ga", 0.6667, 0.1667, 0.168], ["Ga", 0.8333, 0.5, 0.168], ["Ga", 0.0, 0.8333, 0.168], ["Ga", 1.0, 0.3333, 0.168], ["N", 0.0, 0.5, 0.1819], ["N", 0.1667, 0.8333, 0.1819], ["N", 0.0, 0.0, 0.1819], ["N", 0.1667, 0.3333, 0.1819], ["N", 0.3333, 0.6667, 0.1819], ["N", 0.3333, 0.1667, 0.1819], ["N", 0.5, 0.5, 0.1819], ["N", 0.6667, 0.8333, 0.1819], ["N", 0.5, 0.0, 0.1819], ["N", 0.6667, 0.3333, 0.1819], ["N", 0.8333, 0.6667, 0.1819], ["N", 0.8333, 0.1667, 0.1819], ["Ga", 0.0, 0.5, 0.2241], ["Ga", 0.1667, 0.8333, 0.2241], ["Ga", 0.0, 0.0, 0.2241], ["Ga", 0.1667, 0.3333, 0.2241], ["Ga", 0.3333, 0.6667, 0.2241], ["Ga", 0.3333, 0.1667, 0.2241], ["Ga", 0.5, 0.5, 0.2241], ["Ga", 0.6667, 0.8333, 0.2241], ["Ga", 0.5, 0.0, 0.2241], ["Ga", 0.6667, 0.3333, 0.2241], ["Ga", 0.8333, 0.6667, 0.2241], ["Ga", 0.8333, 0.1667, 0.2241], ["N", 0.1667, 0.6667, 0.2379], ["N", 0.3333, 1.0, 0.2379], ["N", 0.1667, 0.1667, 0.2379], ["N", 0.3333, 0.5, 0.2379], ["N", 0.5, 0.8333, 0.2379], ["N", 0.5, 0.3333, 0.2379], ["N", 0.6667, 0.6667, 0.2379], ["N", 0.8333, 1.0, 0.2379], ["N", 0.6667, 0.1667, 0.2379], ["N", 0.8333, 0.5, 0.2379], ["N", 0.0, 0.8333, 0.2379], ["N", 1.0, 0.3333, 0.2379], ["H", 0.3333, 1.0, 0.2599], ["H", 0.1667, 0.1667, 0.2599], ["H", 0.3333, 0.5, 0.2599], ["H", 0.5, 0.8333, 0.2599], ["H", 0.6667, 0.6667, 0.2599], ["H", 0.6667, 0.1667, 0.2599], ["H", 0.8333, 0.5, 0.2599], ["H", 0.0, 0.8333, 0.2599], ["H", 1.0, 0.3333, 0.2599], ["O", 0.2615, 0.7728, 0.696], ["O", 0.3428, 0.963, 0.7425], ["O", 0.8352, 0.337, 0.6905], ["O", 0.1682, 0.0128, 0.8566], ["Ga", 0.2112, 0.3558, 0.896], ["O", 0.493, 0.1515, 0.6953], ["O", 0.2312, 0.8024, 0.9003], ["O", 0.4072, 0.2915, 0.826], ["O", 0.7377, 0.7987, 0.7056], ["O", 0.0125, 0.7431, 0.8557], ["O", 0.6781, 0.8606, 0.9586], ["Zr", 0.6533, 0.6706, 0.6742], ["Ga", 0.7961, 0.3253, 0.7741], ["O", 0.5645, 0.7719, 0.8684], ["Ga", 0.7243, 0.9364, 0.7245], ["O", 0.0243, 0.98, 0.644], ["Ga", 0.5646, 0.0822, 0.8327], ["Zr", 0.0981, 0.5884, 0.7235], ["O", 0.1769, 0.7568, 0.8039], ["Ga", 0.6549, 0.5287, 0.9424], ["O", 0.6671, 0.2551, 0.8072], ["Ga", 0.9892, 0.3068, 0.6701], ["O", 0.686, 0.0351, 0.6965], ["O", 0.2351, 0.6313, 0.8466], ["Ga", 0.3547, 0.7994, 0.8151], ["O", 0.1083, 0.0032, 0.7393], ["O", 0.7967, 0.8208, 0.8467], ["O", 0.6248, 0.538, 0.8033], ["O", 0.9463, 0.4318, 0.959], ["O", 0.4818, 0.5425, 0.7444], ["O", 0.3415, 0.3309, 0.6947], ["O", 0.6516, 0.3698, 0.9609], ["O", 0.6655, 0.4954, 0.6881], ["O", 0.1106, 0.1976, 0.9199], ["O", 0.4046, 0.2977, 0.7635], ["O", 0.6297, 0.5397, 0.8604], ["O", 0.2955, 0.6267, 0.6434], ["Ga", 0.7807, 0.3656, 0.9363], ["Zr", 0.3373, 0.2037, 0.8658], ["Zr", 0.9924, 0.2899, 0.9363], ["O", 0.499, 0.9153, 0.9122], ["Ga", 0.0284, 0.8235, 0.6641], ["O", 0.7291, 0.078, 0.8457], ["O", 0.9498, 0.7994, 0.7911], ["Ga", 0.6717, 0.0223, 0.9361], ["O", 0.1972, 0.2859, 0.8594], ["O", 0.9758, 0.418, 0.7495], ["O", 0.1513, 0.2823, 0.7441], ["O", 0.0332, 0.1638, 0.6895], ["Ga", 0.9018, 0.2032, 0.8277], ["Zr", 0.3455, 0.9484, 0.9361], ["O", 0.1833, 0.3872, 0.9613], ["O", 0.3265, 0.133, 0.9605], ["O", 0.6633, 0.6523, 0.9114], ["O", 0.8437, 0.1313, 0.9625], ["Zr", 0.639, 0.3874, 0.8319], ["Ga", 0.7381, 0.9362, 0.868], ["Ga", 0.8317, 0.488, 0.6688], ["Ga", 0.1769, 0.1004, 0.9387], ["Ga", 0.1265, 0.879, 0.8861], ["Ga", 0.1565, 0.1356, 0.6658], ["Ga", 0.6775, 0.1928, 0.7074], ["O", 0.8037, 0.6829, 0.9611], ["O", 0.4566, 0.6299, 0.6917], ["O", 0.1928, 0.8388, 0.961], ["Ga", 0.3171, 0.961, 0.7016], ["O", 0.3303, 0.1921, 0.6448], ["O", 0.0229, 0.3906, 0.837], ["O", 0.849, 0.1634, 0.645], ["O", 0.6731, 0.8359, 0.6458], ["Ga", 0.8931, 0.6291, 0.7729], ["O", 0.5287, 0.0052, 0.6442], ["O", 0.7376, 0.4761, 0.7561], ["O", 0.8928, 0.2354, 0.789], ["O", 0.0728, 0.4011, 0.9017], ["O", 0.4063, 0.5318, 0.8484], ["Ga", 0.5746, 0.4708, 0.766], ["Ga", 0.0308, 0.1055, 0.7272], ["Ga", 0.4373, 0.6773, 0.7298], ["O", 0.6614, 0.1765, 0.7475], ["O", 0.9516, 0.82, 0.9038], ["Ga", 0.3116, 0.493, 0.6673], ["O", 0.7861, 0.9722, 0.9065], ["Zr", 0.0343, 0.5892, 0.8325], ["O", 0.4238, 0.9092, 0.8497], ["O", 0.9695, 0.0835, 0.8287], ["O", 0.4772, 0.7357, 0.8061], ["O", 0.9043, 0.5063, 0.7982], ["Ga", 0.2843, 0.2484, 0.7959], ["O", 0.1476, 0.791, 0.6413], ["O", 0.8282, 0.4873, 0.8532], ["O", 0.206, 0.3673, 0.7987], ["O", 0.1383, 0.4785, 0.6878], ["O", 0.527, 0.0281, 0.9608], ["O", 0.0064, 0.983, 0.9587], ["Zr", 0.0042, 0.9316, 0.827], ["O", 0.1638, 0.3238, 0.6465], ["Zr", 0.3801, 0.7687, 0.8823], ["O", 0.4894, 0.5065, 0.9601], ["Ga", 0.3507, 0.5455, 0.9469], ["O", 0.5498, 0.861, 0.7428], ["Ga", 0.6804, 0.0035, 0.6578], ["O", 0.9919, 0.6438, 0.6865], ["O", 0.5292, 0.2059, 0.8575], ["Ga", 0.5133, 1.0, 0.759], ["Zr", 0.4984, 0.3148, 0.6715], ["O", 0.8698, 0.0525, 0.7454], ["O", 0.7717, 0.2139, 0.9196], ["O", 0.2619, 0.6072, 0.7433], ["O", 0.2566, 0.0454, 0.9086], ["Ga", 0.0639, 0.3375, 0.7707], ["Ga", 0.2159, 0.4399, 0.8371], ["O", 0.0431, 0.7101, 0.7476], ["Zr", 0.8202, 0.6322, 0.8805], ["O", 0.6686, 0.3592, 0.6444], ["Ga", 0.5004, 0.5504, 0.8866], ["O", 0.4822, 0.4979, 0.6469], ["O", 0.3565, 0.5674, 0.9063], ["Zr", 0.5804, 0.6726, 0.8286], ["O", 0.7743, 0.4984, 0.9138], ["O", 0.4721, 0.9831, 0.7974], ["O", 0.8385, 0.6835, 0.6477], ["O", 0.9841, 0.4822, 0.6444], ["O", 0.3974, 0.3562, 0.8972], ["O", 0.1769, 0.0552, 0.7977], ["Ga", 0.3351, 0.3636, 0.7333], ["O", 0.3527, 0.6948, 0.9615], ["Ga", 0.16, 0.6523, 0.663], ["Zr", 0.1584, 0.9095, 0.7669], ["Zr", 0.8284, 0.8497, 0.9345], ["O", 0.1739, 0.9815, 0.6852]]}, "definitions": "The barrier for holes is the channel's valence edge less the insulator's, and that for electrons is the insulator's conduction edge less the channel's. By our own rule, the glass's valence edge passes over one filled level for every 20 anions, which in oxides usually puts it 0.2 to 0.7 eV under the highest, and with nitrogen can put it further. Its conduction edge passes over up to as many empty levels that are spread over fewer than ten atoms.", "run_times": ["r²SCAN and HSE06 on the channel's crystal (4 atoms): 11 s on 16 vCPUs (Intel Xeon).", "melt, quench and vibrations of the glass with PET-MAD, 6 runs (114 atoms): 2,698 to 2,878 s each on 4 vCPUs (AMD EPYC).", "r²SCAN relaxation of the glass in the DFT code, 6 runs (114 atoms): 90 to 799 s each on 16 vCPUs (AMD EPYC, Intel Xeon).", "levels of the glass in the DFT code, once with HSE06 and twice with dielectric-dependent PBE0, 6 runs (114 atoms): 331 to 737 s each on 16 vCPUs (AMD EPYC, Intel Xeon).", "melt and quench of the insulator on the channel with PET-MAD, 10 runs (299 atoms): 1,353 to 1,959 s each on 16 vCPUs (AMD EPYC).", "r²SCAN relaxation of the stack in the DFT code, 10 runs (389 atoms): 362 to 1,018 s each on 16 vCPUs (Intel Xeon)."]}